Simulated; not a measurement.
{"formula": "ScNb", "space_group": "P2_1/m", "property": "orbital make-up of the electronic states", "method": {"name": "r²SCAN, with Löwdin's projections of the states", "program": "our DFT code", "known_error": "In our tests on 61 crystals, our DFT code and VASP agreed within 0.05 eV on a centre and 1 point on a share nine times in ten, but another choice of orbitals often changes a share by 10 to 60% of itself, and typically moves a centre by 0.1 eV, or by 0.3 for an early metal's d and 0.7 for a metal's p."}, "notes": ["Our DFT code projects the states on free atoms' orbitals, made orthogonal by Löwdin's method, and our own script averages over energy, so counts and shares are approximate.", "A shell's centre is the mean energy of the middle 80% of its filled states, over all its element's atoms, and its marks are the means around their 10% and 90% points. Its count includes its share of the bonds, so a formally empty shell has one too.", "Energies are from the Fermi level, and states are counted down to −17 eV. A shell may have gaps between its marks, so its centre is a mean and needn't be a level. Weight in a distant band can pull a mark far out, and the centre too.", "Densities of states are of both spins, and are converged to about 5%, except beside narrow peaks and in dips. Those at the Fermi level are averaged over about 0.1 eV, so beside a steep edge they take in its tail.", "The rest of the states lies in shells that aren't named, such as most elements' outer s, or in no orbital, as between the atoms. Most metals' empty p shells aren't projected on, so their neighbours' counts and shares take in part of that weight.", "The d shell of Sc is wide enough to take in part of the neighbours' states, so its weight in the filled states and at the Fermi level can be too high."], "values": {"filled_shells": {"Sc 3d": {"electrons_per_atom": 1.8, "centre_eV": -1.4, "lower_mark_eV": -2.7, "upper_mark_eV": -0.4}, "Nb 4d": {"electrons_per_atom": 4.4, "centre_eV": -1.62, "lower_mark_eV": -2.9, "upper_mark_eV": -0.5}}, "states_at_the_fermi_level_per_eV_per_atom": 0.58, "mean_states_per_eV_per_atom_in_ranges_from_the_fermi_level": {"−1.5 to 0 eV": 1.15, "−0.3 to 0 eV": 0.52, "0 to 0.3 eV": 0.84, "0 to 1.5 eV": 1.35}, "shares_at_the_fermi_level_percent": {"Nb 4d": 51, "Sc 3d": 36, "the rest": 13}, "states_at_the_fermi_level_per_eV_per_atom_of_its_element": {"Sc 3d": 0.41, "Nb 4d": 0.59}}, "structure": {"cell": {"a": 2.985, "b": 4.784, "c": 5.958, "beta": 103.62}, "sites": [["Sc", "2e", 0.1799, 0.25, 0.3546], ["Nb", "2e", 0.4212, 0.25, 0.8813]], "relaxed_in": "r²SCAN", "starting_structure": "a calculated one from the Alexandria database"}, "ground_state": {"method": "r²SCAN", "program": "our DFT code", "energy_above_hull_meV_per_atom": 105, "magnetic_order": "none"}, "notes_on_the_results": {"notes": ["Within 1.5 eV of the Fermi level the density of states, per eV and atom and averaged over about 0.1 eV, is highest (1.88) at +1.20 eV. Within 1.5 eV of the Fermi level it is lowest (0.47) at −0.10 eV."]}, "run_times": {"this_property": ["Our DFT code, r²SCAN single point with density of states (4 atoms, 576 k-points, 3,864-point k-mesh for the density of states): 25 s on 16 vCPUs (Intel Xeon)."]}}